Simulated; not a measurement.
{"title": "La dissolved in Hf", "series": ["Guests in Hf, on the host's site", "La in elemental metals, on the host's site"], "method": "Plane-wave PAW DFT in our DFT code, in a neutral periodic cell of the ideal crystal, of fixed size, at 0 K, with no zero-point energy or spin–orbit coupling. The learned potential PET-MAD-S 1.6 proposed starting structures, and gives none of the values. r²SCAN relaxed them with quicker settings: a 2×2×2 k-mesh, a smearing of 0.2 eV, coarser grids, larger cores for a host's late metals, and plane waves that fade out around 390 eV. r²SCAN's energies are single points at those structures, on a 5×5×5 mesh (interpolated from a coarser one) with that cutoff at 390 eV and a search for lower electronic and magnetic states, and are extrapolated from a smearing of 0.1 eV to none. PBEsol, RPBE and optB86b-vdW gave single points on the coarse mesh, with spin only where r²SCAN has moments and with those structures stretched to each one's own lattice, and take r²SCAN's correction for the mesh.", "definitions": "A solution energy is that of putting one guest atom in the crystal, and is positive where that costs energy. The guest comes from double hexagonal close-packed La. A removed host atom joins the host. A relaxation volume is by how much the defect would swell the crystal at a fixed shape (which the bulk modulus also assumes), from the cell's pressure. The strain energy is roughly what that swelling would take off the solution energy, and hasn't been taken off. A route's highest saddle includes the making of any vacancy, and so is its activation energy in equilibrium, along its easiest direction. Routes and sites that aren't listed aren't compared, and may be lower.", "known_errors": "These solution energies haven't been checked against measurements. In metals, solutes' activation energies by vacancies were on average 6% off the measured ones, and their differences 74%. That misses our mark for the differences. In tests, a final mesh 1.6 times as dense moved 9 solution energies by 0.03 eV on average (0.9% of their size, and 0.06 eV at most). Cells of twice the size moved 15 solution energies by 0.05 eV on average (1.4% of their size, and 0.19 eV at most). VASP in our DFT code's place moved 9 solution energies by 0.01 eV on average (0.3% of their size, and 0.03 eV at most).", "host": {"name": "Hf", "structure": "hexagonal close-packed", "space_group": "P6_3/mmc (194)", "r²SCAN lattice constants, Å": [3.199, 3.199, 5.047], "r²SCAN bulk modulus, GPa": 110, "supercell": "96 sites, at least 12.79 Å from their images"}, "sites": {"on the Hf site": {"solution energy, eV": {"r²SCAN": 1.18, "PBEsol": 1.0, "RPBE": 1.09, "optB86b-vdW": 1.02}, "agreement": "r²SCAN, PBEsol, RPBE and optB86b-vdW put it from 1.00 to 1.18 eV, a spread of 15% of r²SCAN's value.", "in r²SCAN": {"guest's nearest atoms' distances, Å": {"Hf": [3.21, 3.22, 3.22, 3.22, 3.22, 3.22, 3.25, 3.26, 3.26, 3.26, 3.26, 3.26]}, "guest's moment, μB": 0.0, "relaxation volume, Å³": 9.7, "those distances in the perfect crystal, Å": {"Hf": [3.13, 3.13, 3.13, 3.13, 3.13, 3.13, 3.2, 3.2, 3.2, 3.2, 3.2, 3.2]}, "guest's distance from the site, Å": 0.0, "largest move of a host atom, Å": 0.1, "strain energy of the fixed cell, eV": 0.02, "atoms around the guest (x y z from it, Å)": "Hf -1.66 -0.96 -2.58; Hf 0.01 1.92 -2.58; Hf -1.66 -0.96 2.59; Hf 0.00 1.92 2.58; Hf 1.66 -0.96 -2.58; Hf 1.67 -0.96 2.59; Hf -1.65 -2.81 0.00; Hf -3.26 -0.02 0.00; Hf 3.26 -0.02 0.00; Hf 1.65 -2.81 0.00; Hf -1.61 2.83 0.00; Hf 1.61 2.84 0.00"}}}, "compared": {"each route's highest saddle over the guest on its lowest site, eV": {"by vacancies": {"r²SCAN": 3.19, "PBEsol": 2.98, "RPBE": 2.89, "optB86b-vdW": 2.95}}}, "run_times": ["r²SCAN relaxation of the perfect supercell, in our DFT code (96 atoms): 105 s on 16 vCPUs (AMD EPYC).", "r²SCAN single points at the full cutoff, on the fine mesh with a search for lower electronic states, and on the coarse mesh, in our DFT code (96 atoms): 1,167 s on 32 vCPUs (AMD EPYC).", "single points in PBEsol, RPBE, optB86b-vdW, in our DFT code (96 atoms): 333 s on 8 vCPUs (AMD EPYC).", "relaxations of a reference crystal or molecule in each functional, in our DFT code, 4 runs (2 to 4 atoms): 8 to 21 s each on 8 vCPUs (AMD EPYC).", "a search for single sites' forms with the learned potential PET-MAD-S 1.6, which only proposes structures (96 atoms): 54 s on 4 vCPUs (AMD EPYC).", "r²SCAN relaxations of one site, in our DFT code (96 atoms): 387 s on 8 vCPUs (AMD EPYC 9755).", "r²SCAN single points at the full cutoff, on the fine mesh with a search for lower electronic states, and on the coarse mesh, in our DFT code (96 atoms): 55 s on one H100.", "single points in PBEsol, RPBE, optB86b-vdW, in our DFT code (96 atoms): 14 s on one H100."]}